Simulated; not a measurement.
{"material": "amorphous Ta₈₀Nb₂₀ oxide", "family": "optical oxide films and glasses", "design": {"base": "Ta", "second": "Nb", "second_percent": 20, "third": null, "third_percent": 0, "fourth": null, "fourth_percent": 0}, "nominal_atomic_percent": {"Nb": 5.71, "O": 71.43, "Ta": 22.86}, "method": "One cell of this glass, which learned potentials quenched from the melt and DFT then relaxed. One cell's values scatter about the glass's. Springs kept the hot anions from pairing. So fast a quench leaves more disorder than a real glass has, and the composition may really crystallise or unmix. VASP then calculated the cells in r²SCAN+rVV10 at one k-point, without spin. A cell counts as relaxed if no force is over 0.15 eV/Å. A learned potential proposes how the ions follow a strain or a field, and directions in which it slides are pinned. That can leave one cell's modulus a fifth too high. The moduli are Voigt's averages, an upper bound. Neighbours are counted within 1.32 times the cation's usual distance to its three nearest anions, and their means are over the cations. The mean bond length averages each kind of bond's median. The formation energy is from the elements' crystals and molecules, whose runs had their own cutoff and k-meshes, with no correction. The electrons' responses are plain r²SCAN's. The spectrum is of independent electrons on a finer mesh, with the empty bands raised by HSE06's shift. Tauc's line is fitted where α is 30,000 to 200,000 per cm, and no gap is given where it ends well below the cells' lowest transitions. The index is at 633 nm, from ε∞ in a finite field, with that spectrum's dispersion.", "check_against_measurements": {"summary": "Against measurements on dense films and bulk glasses of oxides and oxynitrides, this method's mean error, and its root-mean-square error in a change, were: density 1% low and 5% (45 cases); Young's modulus 18% low and 21% (29 cases); index 1% high and 3% (34 cases); dielectric constant κ 3% low and 37% (76 cases); Tauc gap 13% low and 23% (31 cases, and 1 with no value). Over amorphous materials of all sorts, they were 1% high and 2% for 50 bond lengths, and 1% high and 13% for 53 coordination numbers. No formation energy or thermal conductivity was compared.", "properties": {"density": {"bar": "met", "least_change_taken_as_resolved": "12%"}, "Young's modulus": {"bar": "missed, with an error in a change of 21% (23% among films), against a bar of 11% and 64% for predicting no change", "least_change_taken_as_resolved": "26%"}, "refractive index": {"bar": "missed, with an error in a change of 4.1% among films, against a bar of 3.5% and 19% for predicting no change", "least_change_taken_as_resolved": "7%"}, "dielectric constant κ": {"bar": "missed, with an error in a change of 37% (45% among films), against a bar of 15% and 90% for predicting no change", "least_change_taken_as_resolved": "57%"}, "Tauc gap": {"bar": "missed, with an error in a change of 23%, against a bar of 9% and 39% for predicting no change", "least_change_taken_as_resolved": "26%"}, "mean bond length": {"bar": "missed, with an error in a change of 2.7% among films, against a bar of 2% and 22% for predicting no change", "least_change_taken_as_resolved": "4%"}, "mean coordination number": {"bar": "missed, with an error in a change of 13% (15% among films), against a bar of 10% and 69% for predicting no change", "least_change_taken_as_resolved": "17%"}}}, "atoms_in_the_cell": {"Nb": 6, "O": 70, "Ta": 22}, "density_g_per_cm3": 6.704, "youngs_modulus_gpa": 90.966, "mean_coordination": 5.536, "mean_bond_length_angstrom": 1.944, "formation_energy_ev_per_atom": -2.982, "static_dielectric_constant": 19.459, "refractive_index": 2.117, "tauc_gap_ev": 4.479, "bulk_modulus_gpa": 65.515, "shear_modulus_gpa": 35.853, "electronic_dielectric_constant": 4.28, "hse06_gap_between_levels_at_gamma_ev": 4.508, "failures": [], "structure_from_the_learned_potential": {"cubic_cell_side_angstrom": 11.247, "positions_angstrom": {"Nb": [[6.53, 0.145, 7.276], [8.691, 3.436, 3.603], [4.886, 4.965, 1.998], [7.861, 6.314, 7.958], [3.437, 10.377, 9.054], [8.876, 6.971, 5.034]], "O": [[1.703, 8.225, 3.625], [11.135, 1.575, 8.066], [4.514, 4.268, 6.03], [1.157, 8.636, 0.817], [2.77, 0.13, 2.727], [8.531, 2.028, 7.268], [10.884, 10.728, 0.647], [0.88, 4.606, 4.058], [10.437, 4.622, 0.592], [10.676, 9.952, 3.376], [4.821, 3.374, 3.298], [6.175, 6.131, 2.491], [5.718, 2.826, 9.766], [7.343, 6.702, 6.119], [4.616, 9.979, 4.559], [3.036, 6.825, 11.2], [4.979, 5.191, 0.166], [5.918, 7.791, 0.323], [3.568, 5.831, 8.883], [8.134, 3.484, 1.835], [8.1, 11.063, 3.338], [7.095, 0.774, 8.929], [10.069, 11.067, 6.266], [9.081, 1.072, 1.204], [3.616, 8.654, 2.156], [9.154, 5.671, 9.336], [7.804, 10.112, 7.039], [6.371, 9.095, 2.805], [8.517, 9.238, 1.339], [0.89, 4.21, 9.003], [0.717, 1.389, 5.395], [10.172, 8.131, 10.677], [5.378, 0.716, 2.618], [4.988, 10.536, 7.69], [0.626, 6.32, 10.314], [10.555, 3.036, 2.399], [2.456, 0.979, 9.758], [0.692, 6.226, 2.01], [1.758, 10.212, 5.023], [3.364, 5.832, 2.464], [8.533, 2.976, 10.219], [10.834, 3.564, 6.341], [2.51, 10.843, 7.444], [6.306, 0.716, 5.289], [9.367, 1.989, 4.548], [8.42, 6.613, 0.672], [10.396, 10.179, 9.02], [6.296, 6.672, 8.988], [4.066, 7.13, 6.319], [8.793, 7.984, 8.109], [4.119, 2.353, 0.955], [9.339, 8.748, 5.358], [3.001, 3.349, 9.763], [1.658, 5.646, 6.538], [10.994, 7.038, 4.66], [7.045, 3.434, 4.673], [2.081, 2.861, 2.634], [0.143, 8.825, 6.733], [1.905, 4.344, 0.596], [4.26, 8.63, 9.465], [3.75, 1.653, 4.897], [2.343, 2.266, 7.385], [7.378, 4.422, 7.891], [1.837, 9.607, 9.731], [5.861, 2.243, 7.154], [4.628, 0.132, 10.205], [11.21, 2.227, 10.776], [8.326, 7.211, 3.29], [9.74, 5.996, 6.601], [9.457, 4.992, 4.257]], "Ta": [[9.637, 2.725, 0.528], [7.264, 7.718, 1.769], [9.956, 6.236, 10.859], [4.863, 7.049, 10.247], [2.313, 0.952, 6.119], [5.463, 2.746, 5.389], [0.2, 8.916, 4.814], [1.133, 2.338, 9.176], [7.391, 2.728, 8.73], [4.177, 1.994, 10.386], [0.141, 9.53, 10.603], [10.156, 1.695, 6.321], [3.056, 9.736, 3.612], [2.178, 7.409, 1.696], [6.252, 10.787, 3.673], [0.739, 4.304, 2.185], [3.495, 5.635, 6.943], [3.602, 1.87, 2.76], [9.71, 9.528, 7.405], [2.093, 5.194, 10.197], [9.47, 10.62, 2.065], [0.024, 5.197, 5.653]]}}, "structure_relaxed_by_dft": {"cubic_cell_side_angstrom": 11.191, "positions_angstrom": {"Nb": [[6.53, 0.182, 7.231], [8.651, 3.41, 3.575], [4.875, 4.887, 1.957], [7.842, 6.249, 7.882], [3.442, 10.344, 9.012], [8.82, 6.927, 4.983]], "O": [[1.693, 8.174, 3.663], [11.071, 1.548, 7.993], [4.503, 4.288, 5.993], [1.148, 8.586, 0.857], [2.729, 0.108, 2.713], [8.438, 1.878, 7.18], [10.863, 10.711, 0.673], [0.863, 4.558, 4.072], [10.397, 4.598, 0.611], [10.631, 9.881, 3.362], [4.82, 3.322, 3.309], [6.123, 6.091, 2.451], [5.712, 2.892, 9.711], [7.279, 6.701, 6.07], [4.594, 9.944, 4.6], [3.022, 6.814, 11.157], [4.939, 5.179, 0.125], [5.872, 7.792, 0.307], [3.547, 5.854, 8.817], [8.061, 3.482, 1.825], [8.06, 10.989, 3.348], [7.037, 0.773, 8.926], [10.175, 10.914, 6.154], [9.007, 1.07, 1.194], [3.621, 8.59, 2.194], [9.121, 5.617, 9.282], [7.826, 10.112, 6.992], [6.323, 9.034, 2.819], [8.457, 9.201, 1.321], [0.864, 4.201, 8.936], [0.731, 1.45, 5.314], [10.108, 8.103, 10.649], [5.349, 0.684, 2.572], [4.967, 10.533, 7.614], [0.624, 6.321, 10.237], [10.494, 2.996, 2.398], [2.471, 0.999, 9.721], [0.668, 6.195, 2.038], [1.741, 10.187, 5.049], [3.35, 5.749, 2.441], [8.505, 2.977, 10.15], [10.681, 3.516, 6.306], [2.468, 10.8, 7.439], [6.269, 0.768, 5.252], [9.305, 1.914, 4.476], [8.346, 6.558, 0.653], [10.361, 10.157, 9.004], [6.268, 6.579, 8.928], [3.992, 7.174, 6.209], [8.734, 7.951, 8.117], [4.133, 2.417, 0.962], [9.288, 8.701, 5.342], [2.987, 3.363, 9.689], [1.632, 5.597, 6.537], [10.923, 6.986, 4.672], [7.032, 3.444, 4.662], [2.075, 2.839, 2.625], [0.15, 8.668, 6.771], [1.889, 4.34, 0.589], [4.261, 8.591, 9.364], [3.727, 1.658, 4.865], [2.334, 2.266, 7.342], [7.409, 4.366, 7.752], [1.864, 9.57, 9.733], [5.811, 2.248, 7.152], [4.647, 0.166, 10.156], [11.167, 2.212, 10.724], [8.284, 7.176, 3.249], [9.642, 5.957, 6.609], [9.401, 4.974, 4.248]], "Ta": [[9.594, 2.711, 0.513], [7.21, 7.69, 1.733], [9.901, 6.209, 10.805], [4.844, 7.006, 10.17], [2.297, 0.941, 6.071], [5.441, 2.756, 5.363], [0.18, 8.887, 4.85], [1.127, 2.333, 9.099], [7.35, 2.706, 8.677], [4.179, 2.022, 10.334], [0.162, 9.493, 10.586], [10.097, 1.616, 6.243], [3.039, 9.673, 3.638], [2.182, 7.353, 1.724], [6.216, 10.727, 3.675], [0.735, 4.271, 2.188], [3.48, 5.665, 6.876], [3.595, 1.832, 2.744], [9.683, 9.45, 7.41], [2.089, 5.191, 10.131], [9.426, 10.572, 2.062], [11.187, 5.156, 5.659]]}}, "run_times": ["melt and quench on the learned potential PET-MAD-S 1.6 (with VASP's single points, to correct its pressure), 6 runs (98 atoms): 7,315 to 9,386 s each on 4 vCPUs (AMD EPYC).", "r²SCAN+rVV10 relaxation in VASP, 6 runs (98 atoms): 492 to 1,377 s each on 16 vCPUs (AMD EPYC, Intel Xeon).", "r²SCAN response to a field in VASP, 4 runs (98 atoms): 1,904 to 6,591 s each on 16 vCPUs (AMD EPYC, Intel Xeon).", "r²SCAN+rVV10 force constants in VASP, 4 runs (98 atoms): 598 to 1,140 s each on 16 vCPUs (AMD EPYC, Intel Xeon).", "r²SCAN+rVV10 elastic constants in VASP, 6 runs (98 atoms): 886 to 1,674 s each on 16 vCPUs (AMD EPYC, Intel Xeon).", "HSE06 levels in VASP, 4 runs (98 atoms): 301 to 953 s each on 16 vCPUs (AMD EPYC, Intel Xeon).", "r²SCAN optical spectrum in VASP, 4 runs (98 atoms): 920 to 1,630 s each on 16 vCPUs (AMD EPYC)."]}